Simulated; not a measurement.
{"step": "SiI3CH2CHCH2* → CH2CHCH2* + SiI3*", "face": "IrSi(011)", "about": "Part of a network of reactions for the thermal atomic layer deposition of IrSi on itself. The slab was cut from the crystal at rev-vdW-DF2's lattice (a = 5.556, b = 3.295, c = 6.265 Å), and is 7.4 Å thick, with its lowest 50% of atoms held and Si outermost. In rev-vdW-DF2 it had the lowest surface energy, by only 1 to 3%, of 38 endings of 9 low-index faces that aren't polar, each in its smallest cell, at chemical potentials midway between those of the film's equilibria with its two neighbouring solids. In rev-vdW-DF2's tests of this slab with Cl, CO and an adatom, a finer k-mesh than the energies' moved an energy of adsorption by up to 0.03 eV (1.6%), and more held layers by 0.07 eV (4.1%), where the percentages are of those energies' mean size.", "method": "Plane-wave PAW DFT in our DFT code. rev-vdW-DF2 made the structures and vibrations, from starts that learned potentials proposed, and r²SCAN+rVV10, optB88-vdW and RPBE are single points on those structures. optB88-vdW is close kin to rev-vdW-DF2, so their agreement shows little, and RPBE has no dispersion, so it binds large fragments too weakly. A star marks what is adsorbed. Each fragment is alone in its cell on a clean face, where a film that grows is crowded and rough. Energies are electronic, with no zero-point energy unless they say so. The slab is Ir48Si48, with its lowest 48 atoms held, in a cell of 1.57 nm² by 27.5 Å, with a dipole correction. Its k-mesh is 2×2 shifted for structures and 2×2 shifted for energies, which are extrapolated from a Gaussian smearing of 0.2 eV. Each energy had a search for lower electronic states. rev-vdW-DF2's also tested for a magnet, and the other methods have spin only where it found one. Wavenumbers are with the slab held still, so by the reduced mass the stretch of a bond to one of its atoms is too low, by up to about half where that atom is much the lighter. Reactants and products are each at their lowest found, and apart, from runs that aren't among those timed here. For a metal complex that any cycle doses, a whole silane, H2, O2, O3 and N2O, that is only among the forms in which it lands from the gas. Free molecules and solids were relaxed in rev-vdW-DF2 too, in cells and meshes of their own, and each method has one cutoff for them and the slab. Atoms count as bonded within 1.22 times the sum of their covalent radii plus 0.1 Å, and hollows of different stacking aren't told apart.", "search": "The learned potential PET-MAD began 18 scans and 40 guesses with the bonds half made, and refined the lowest, which it also tried at 24 other places. Another learned potential climbed from 32 copies of the lowest tops. DFT tried 2 of the lowest paths, and a lower one may exist. Moves between sites and conformers are taken to be faster than the step. One calculator jumped between all these structures, which is the likely cause of any warning on its trajectory's energy.", "known_errors": ["Against 15 barriers of small molecules on Ru, Rh, Ir and NiAl, derived from measurements (three are those of functionals that match molecular beams, one of them RPBE), the mean absolute error was 0.41 eV (46% of the mean size) in rev-vdW-DF2, 0.50 (55%) in r²SCAN+rVV10, 0.35 (39%) in optB88-vdW and 0.16 (18%) in RPBE. On average rev-vdW-DF2 put the 7 from the gas 0.56 eV (77%) too low, the 5 splittings on the surface 0.29 eV (31%) too low and the 3 recombinations 0.28 eV (22%) too high. In rev-vdW-DF2, 29 differences between them of over 0.2 eV (0.87 on average) were 58% off, and 86% had the right sign. So rev-vdW-DF2 missed our pass mark (0.2 eV and 25%, with differences under 50% off and 85% right in sign). RPBE met it. Trends between faces are barely tested. No measured case had a halogen, a precursor or a large ligand, or was on Mo or a silicide.", "A random 162 steps were searched again on PET-MAD alone, about three times as hard and from another seed. In rev-vdW-DF2 its top was over 0.1 eV lower (about 14% of a typical barrier) in 24, and that much higher in 11. Only 10 of the lower ones were converged saddles that lead to the products, and those were at most 0.5 eV lower.", "As a test of the program alone, VASP made r²SCAN+rVV10 single points on the same structures for 1099 steps of smaller fragments without spin. Its barriers differed from our DFT code's by a mean 0.004 eV (0.6% of their mean size), and by at most 0.03."], "outcome": "The top is a saddle that was converged on DFT's forces, with a negative curvature along its mode. DFT relaxations from its two sides gave the structures before and after it. Those could stop at 0.05 eV/Å, so either may be a shelf and no true minimum.", "top_above_the_reactants_eV": {"rev-vdW-DF2": 0.8, "r²SCAN+rVV10": 1.03, "optB88-vdW": 0.74, "RPBE": 0.72, "range": "0.31 eV, 38% of their mean size (0.29 eV without RPBE)"}, "top_above_the_free_molecule_eV": {"rev-vdW-DF2": -0.8, "r²SCAN+rVV10": -0.93, "optB88-vdW": -0.75, "RPBE": 0.89, "range": "1.82 eV, 216% of their mean size (0.18 eV without RPBE)", "signs": "differ, but only by RPBE's"}, "reaction_energy_eV": {"rev-vdW-DF2": -1.44, "r²SCAN+rVV10": -1.56, "optB88-vdW": -1.37, "RPBE": -1.32, "range": "0.24 eV, 17% of their mean size (0.19 eV without RPBE)", "signs": "agree"}, "rates": {"about": "By transition-state theory, at kT/h over the highest in free energy of the top and the two sides, with no tunnelling, diffusion or count of equivalent paths. Where two fragments meet, a constant is per site, and is to be multiplied by both coverages. The adsorbate's atoms vibrate harmonically on a rigid slab, with imaginary modes and those under 50 cm⁻¹ raised to that, which understates the entropy of what is loosely bound.", "°C": [200, 300, 400], "forward": {"rev-vdW-DF2_zero_point_change_to_the_top_eV": -0.05, "rev-vdW-DF2_prefactor_over_the_top_at_300_°C_per_s": "3.9e+13", "log10_rate_constant_per_s": {"rev-vdW-DF2": [5.5, 7.0, 8.0], "r²SCAN+rVV10": [3.1, 5.0, 6.4], "optB88-vdW": [6.2, 7.5, 8.5], "RPBE": [6.4, 7.7, 8.7], "range": [3.3, 2.7, 2.3], "range_without_RPBE": [3.1, 2.5, 2.1]}}, "backward": {"rev-vdW-DF2_zero_point_change_to_the_top_eV": -0.01, "rev-vdW-DF2_prefactor_over_the_top_at_300_°C_per_s": "1.0e+13", "log10_rate_constant_per_s": {"rev-vdW-DF2": [-10.8, -6.6, -3.6], "r²SCAN+rVV10": [-14.5, -9.6, -6.2], "optB88-vdW": [-9.4, -5.4, -2.7], "RPBE": [-8.6, -4.8, -2.1], "range": [5.9, 4.8, 4.1], "range_without_RPBE": [5.1, 4.2, 3.5]}}, "from_the_gas": {"about": "Of an ideal gas that is trapped at every collision, and then either leaves or takes this step, on 15 sites a nm².", "collisions_per_site_and_s_at_10_Pa": [3800.0, 3500.0, 3200.0], "log10_chance_per_collision": {"rev-vdW-DF2": [0.0, -0.1, -0.6], "r²SCAN+rVV10": [0.0, 0.0, -0.1], "optB88-vdW": [0.0, -0.3, -0.9], "RPBE": [-16.2, -14.4, -13.1], "range": [16.2, 14.4, 13.0], "range_without_RPBE": [0.0, 0.3, 0.8]}}}, "in_rev-vdW-DF2": {"apart": {"SiI3CH2CHCH2*": "C to 1 Ir; C to 1 Si; I to 1 Ir; I to 1 Si", "CH2CHCH2*": "C to 1 Si (×2); C to 1 Ir", "SiI3*": "I to 1 Si (×2); Si to 1 Ir"}, "along_the_path": {"before": {"eV_against_the_top_on_the_structures_mesh": -0.69, "parting_C6–Si9_Å": 1.91, "bonded": "C to 1 Si; C to 1 Ir; I to 1 Si"}, "top": {"eV_against_the_top_on_the_structures_mesh": 0.0, "parting_C6–Si9_Å": 2.48, "bonded": "C to 1 Si; C to 1 Ir; I to 1 Si (×2)"}, "after": {"eV_against_the_top_on_the_structures_mesh": -0.52, "parting_C6–Si9_Å": 3.9, "bonded": "C to 1 Si; C to 1 Ir (×2); I to 1 Si (×2)"}}, "at_the_top": {"bonds_to_the_slab_Å": {"C1–Si(s)": [1.9], "C4–Ir(s)": [2.29], "I10–Si(s)": [2.8], "I11–Si(s)": [2.8]}, "own_bonds_Å": {"C1–C4": 1.5, "C4–C6": 1.42, "Si9–I10": 2.65, "Si9–I11": 2.73, "Si9–I12": 2.54}, "bader_charge_e": -0.81, "bader_charges_e": {"C1": -0.63, "C4": -0.09, "C6": -0.15, "Si9": 0.86, "I10": -0.32, "I11": -0.31, "I12": -0.4}, "work_function_eV": {"clean": 4.95, "with_it": 4.84}, "d_band_centre_of_the_bonded_atoms_when_clean_eV": -2.14, "largest_move_of_a_slab_atom_Å": 0.2, "wavenumbers_cm-1": "228i 20 23 26 31 46 57 68 75 86 149 172 179 226 252 299 381 428 588 717 758 832 905 954 989 1056 1139 1211 1334 1384 1427 2945 2975 3009 3011 3100", "structure_Å": "C1 0.00 0.00 1.93; H2 0.37 -0.88 2.48; H3 0.18 0.92 2.50; C4 -1.43 -0.16 1.48; H5 -1.90 0.79 1.19; C6 -2.31 -1.13 2.03; H7 -3.30 -1.30 1.59; H8 -1.90 -1.96 2.60; Si9 -3.56 0.21 3.70; I10 -5.98 -0.39 2.79; I11 -3.59 2.79 2.82; I12 -3.97 0.48 6.19; Si(s) 0.71 -0.01 0.17; Ir(s) -1.46 -1.18 -0.57; Si(s) -5.39 -0.39 0.05; Si(s) -4.07 2.95 0.06"}}, "notes": ["SiI3CH2CHCH2* is taken as it lands from the gas, with no full bond from its Si to the slab. A form with one may be much lower, and may be the one in which it lands on another face.", "In RPBE the reactant lies above the free molecule at this structure, so that method's rates here mean little."], "run_times": ["a search for a fragment's poses with the learned potential PET-MAD (108 atoms): 816 s on 16 vCPUs (AMD EPYC).", "a search for a step's saddles with the learned potential PET-MAD (108 atoms): 2,972 s on 16 vCPUs (Intel Xeon).", "rev-vdW-DF2 search for a saddle and its ends in our DFT code, with the learned potential PET-MAD choosing the steps (108 atoms): 1,598 s on 16 vCPUs (AMD EPYC).", "rev-vdW-DF2 relaxation of a slab in our DFT code (96 atoms): 55 s on 16 vCPUs (AMD EPYC).", "rev-vdW-DF2 single point on a slab in our DFT code, with a search for lower electronic states, 3 runs (96 to 108 atoms): 26 to 347 s each on 16 vCPUs (AMD EPYC).", "r²SCAN+rVV10 single point on a slab in our DFT code, with a search for lower electronic states, 2 runs (96 to 108 atoms): 161 to 311 s each on 16 vCPUs (AMD EPYC, Intel Xeon).", "optB88-vdW single point on a slab in our DFT code, with a search for lower electronic states, 2 runs (96 to 108 atoms): 31 to 51 s each on 16 vCPUs (AMD EPYC).", "RPBE single point on a slab in our DFT code, with a search for lower electronic states, 2 runs (96 to 108 atoms): 26 to 35 s each on 16 vCPUs (AMD EPYC).", "searches for saddles and their ends with a learned potential, and not DFT (108 atoms): 32 s on one shared H100.", "rev-vdW-DF2 force constants of an adsorbate by finite differences in our DFT code, 2 runs (108 atoms): 807 to 948 s each on 16 vCPUs (AMD EPYC)."]}